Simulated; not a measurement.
{"formula": "Ba2MgB6O12", "space_group": "R-3", "property": "electric field gradients and quadrupole couplings", "method": {"name": "r²SCAN", "program": "dft", "known_error": "In our tests on 74 crystals, 83 quadrupole couplings of various elements lay typically 10% from the measured ones, and within 25% four times in five, though small ones can be far off."}, "notes": ["The gradients are for atoms at rest. Vzz is the tensor's principal value of largest size. A coupling is the size of eQVzz/h, for the isotope's tabulated quadrupole moment Q (Stone, IAEA, INDC(NDS)-0833, 2021). A site's number counts its element's sites in the structure's order.", "The remaining notes are on the crystal's structure and ground state.", "The gap in r²SCAN is typically 20 to 30% too narrow, by our tests."], "values": {"sites": {"Ba": {"Vzz_1e21_V_per_m2": 7.06, "asymmetry": 0.0, "isotope": "137Ba", "quadrupole_coupling_size_MHz": 40.3, "highest_NQR_line_MHz": 20.1}, "Mg": {"Vzz_1e21_V_per_m2": -0.62, "asymmetry": 0.0, "isotope": "25Mg", "quadrupole_coupling_size_MHz": 2.96, "highest_NQR_line_MHz": 0.888}, "B": {"Vzz_1e21_V_per_m2": 2.57, "asymmetry": 0.67, "Vzz_axis": "along c", "isotope": "11B", "quadrupole_coupling_size_MHz": 2.53, "highest_NQR_line_MHz": 1.36}, "O1": {"Vzz_1e21_V_per_m2": -6.33, "asymmetry": 0.33, "isotope": "17O", "quadrupole_coupling_size_MHz": 3.92, "highest_NQR_line_MHz": 1.15}, "O2": {"Vzz_1e21_V_per_m2": 7.79, "asymmetry": 0.5, "isotope": "17O", "quadrupole_coupling_size_MHz": 4.82, "highest_NQR_line_MHz": 1.39}}}, "structure": {"cell": {"a": 7.079, "c": 16.611}, "sites": [["Ba", "6c", 0, 0, 0.2114], ["Mg", "3a", 0, 0, 0], ["B", "18f", 0.0564, 0.2245, 0.5884], ["O", "18f", 0.005, 0.7674, 0.0794], ["O", "18f", 0.0534, 0.2153, 0.4115]], "relaxed_in": "r²SCAN", "starting_structure": "a measured one from the Crystallography Open Database"}, "ground_state": {"method": "r²SCAN", "program": "dft", "energy_above_hull_meV_per_atom": 0, "magnetic_order": "none"}, "notes_on_the_results": {"notes": ["By Löwdin's projections, B's p orbital along the axis of Vzz holds 0.53 electrons, and the two across it 0.63 each on average. These counts move charge from anions to cations, so they compare only between sites with like neighbours, and to about 0.03 electron. So small an imbalance says little about the gradient."]}, "run_times": {"this_property": ["r²SCAN single point with electric field gradients (21 atoms, 162 k-points): 16 s on 16 vCPUs (Intel Xeon).", "r²SCAN single point (21 atoms, 162 k-points): 6 s on 16 vCPUs (AMD EPYC).", "Together these used 5.9 vCPU-minutes."]}}